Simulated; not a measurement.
{"property": "energy of a planar fault", "host": "Zr", "host_structure": "hcp", "fault": "I2 stacking fault on (0 0 0 1)", "condition": "−2% of biaxial strain", "series": ["The I2 stacking fault on (0 0 0 1) in hcp Zr, by biaxial strain"], "definition": "The energy is the excess over the perfect crystal, for each unit of the fault's area. The strain lies in the fault's plane, and the crystal is free along the normal.", "method": "r²SCAN, with plane waves and PAW, in a periodic cell of 10 atoms with no vacuum, and one fault in its 26 Å. The stacking defines the structure, so none was searched for. The atoms and the cell relaxed along the normal, keeping the threefold symmetry. The plane waves faded out smoothly about a cutoff of 300 eV, with Gaussian smearing of 0.2 eV, and energies are taken to zero width. It was relaxed on 19×19×3 (generalised) k-points, and its energy is on 35×35×5 (generalised). The DFT code's search for lower electronic states ran on each final structure, and included magnetic ones. PBEsol, RPBE and LDA repeated it as single points on r²SCAN's structures, at 300, 300 and 300 eV. The structures were scaled by 0.986 for PBEsol, 1.007 for RPBE and 0.976 for LDA, which brings the pure host to that functional's own volume. There is no spin–orbit coupling, and no vibration or temperature. Neighbours are listed out to 3.89 Å, or to 1.22 times the nearest one's distance if that is more.", "known_errors": "Against measured intrinsic faults in eight fcc metals, three of them from compilations, the median error was 7% (11 mJ/m²) in r²SCAN, 9% in PBEsol and 21% in RPBE. Other stackings weren't checked, nor any hcp metal but Co. Cells half as long again moved 14 faults' energies by 1.2 mJ/m² (0.5%) on average, and at most by 9 (2.5%). A metal's expansion is an estimate, corrected by the finer mesh's stress and a guessed stiffness, and can differ by 0.05 Å from its relaxed structure's. The effect of strain or of carriers hasn't been checked against measurements.", "fault_energy_mJ_per_m2": {"r2SCAN": 268, "PBEsol": 190, "RPBE": 216, "LDA": 169}, "agreement": "The methods agree on the sign. They span 99, or 47% of their mean size.", "at_the_fault_r2SCAN": {"energy_for_each_cell_of_the_plane_meV": 146.7, "area_of_that_cell_ang2": 8.76, "on_the_coarser_mesh_mJ_per_m2": 268, "expansion_along_the_normal_ang": 0.04, "layers_by_cubic_or_hexagonal_stacking": "hhhhcchhhh", "nearest_inequivalent_atoms": [{"element": "Zr", "height_ang": -3.94, "stacking": "hexagonal", "neighbours_ang": "6 Zr at 3.180, 3 Zr at 3.203, 3 Zr at 3.208"}, {"element": "Zr", "height_ang": -1.31, "stacking": "cubic", "neighbours_ang": "6 Zr at 3.180, 6 Zr at 3.203"}]}, "perfect_crystal_r2SCAN": {"space_group": "P6_3/mmc (194)", "unstrained_cell_to_which_the_indices_refer": {"a_ang": 3.245, "b_ang": 3.245, "c_ang": 5.155, "alpha": 90.0, "beta": 90.0, "gamma": 120.0}, "bulk_modulus_at_fixed_shape_and_sites_GPa": 95, "stress_xx_yy_zz_GPa_tension_positive": [-3.5, -3.5, 0.0], "atoms": [{"element": "Zr", "neighbours_ang": "6 Zr at 3.180, 6 Zr at 3.198"}]}, "structure_r2SCAN": {"space_group": "R-3m (166)", "cell_ang": [[3.18, 0.0, 0.0], [1.59, 2.754, 0.0], [-1.59, -0.918, 26.223]], "atoms_ang": ["Zr 0.000 0.000 -0.017", "Zr 3.180 1.836 2.601", "Zr 0.000 0.000 5.216", "Zr 3.180 1.836 7.847", "Zr 0.000 0.000 10.472", "Zr 1.590 0.918 13.096", "Zr 3.180 1.836 15.721", "Zr 1.590 0.918 18.352", "Zr 3.180 1.836 20.967", "Zr 1.590 0.918 23.585"]}, "run_times": ["r²SCAN relaxation of the perfect crystal, in the DFT code (2 atoms): 15 s on 8 vCPUs (AMD EPYC).", "r²SCAN relaxation of a fault, with single points of it and of the perfect crystal, in the DFT code (10 atoms): 279 s on 16 vCPUs (AMD EPYC 9755).", "PBEsol search for the perfect crystal's volume, in the DFT code (2 atoms): 27 s on 8 vCPUs (Intel Xeon).", "PBEsol single points on r²SCAN's structures, in the DFT code (10 atoms): 111 s on 16 vCPUs (Intel Xeon 6975P-C).", "RPBE search for the perfect crystal's volume, in the DFT code (2 atoms): 25 s on 8 vCPUs (Intel Xeon).", "RPBE single points on r²SCAN's structures, in the DFT code (10 atoms): 116 s on 16 vCPUs (AMD EPYC 9755).", "LDA search for the perfect crystal's volume, in the DFT code (2 atoms): 25 s on 8 vCPUs (Intel Xeon).", "LDA single points on r²SCAN's structures, in the DFT code (10 atoms): 165 s on 16 vCPUs (Intel Xeon Platinum 8259CL)."]}